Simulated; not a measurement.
{"formula": "Mn3Sb2O4I4", "space_group": "Cmce", "property": "orbital make-up of the electronic states", "method": {"name": "r²SCAN+U+rVV10 (U = 1.7 eV on Mn), with Löwdin's projections of the states", "program": "our DFT code", "known_error": "In our tests on eleven compounds of Cr to Ni, VASP's U, which acts on other orbitals than our DFT code's, gave the d states 1 to 9 points more of the valence edge, in one made the lowest empty state another band's, and moved the d states' centre up by up to 0.4 eV and the anion's p down by up to 0.6 in the five where those were compared, while another choice of orbitals often changes a share by 10 to 60% of itself."}, "notes": ["Our DFT code projects the states on free atoms' orbitals, made orthogonal by Löwdin's method, and our own script averages over energy, so counts and shares are approximate.", "A shell's centre is the mean energy of the middle 80% of its filled states, over all its element's atoms, and its marks are the means around their 10% and 90% points. Its count includes its share of the bonds, so a formally empty shell has one too.", "What a shell has below the lowest energy that is counted, as in the 2s bands of N, O and F, is left out, so its count can be short.", "Energies are from the valence-band top, and states are counted down to −12 eV, or −17 for Sb 5s. A shell may have gaps between its marks, so its centre is a mean and needn't be a level. Weight in a distant band can pull a mark far out, and the centre too.", "The U lowers the filled states of the shell that it acts on and raises the empty ones, so these figures depend on its size.", "The shares of the highest filled and the lowest empty state are means over any states that are degenerate with them. Those within 0.3 eV can differ, since a flatter band nearby can outweigh that state.", "The rest of the states lies in shells that aren't named, such as most elements' outer s, or in no orbital, as between the atoms. Most metals' empty p shells aren't projected on, so their neighbours' counts and shares take in part of that weight.", "These states are calculated without spin–orbit coupling, which would split I 5p and Sb 5p.", "The remaining notes are on the crystal's structure and ground state.", "In our tests on oxides, the gap in r²SCAN with a U missed measured ones by 0.5 eV on average, and was about as often too wide as too narrow.", "r²SCAN+U+rVV10 can choose the wrong magnetic order, or give one to a crystal that really has none."], "structure": {"cell": {"a": 6.504, "b": 13.604, "c": 14.974}, "sites": [["Mn", "4a", 0, 0, 0], ["Mn", "8e", 0.25, 0.0115, 0.25], ["Sb", "8f", 0, 0.1012, 0.4449], ["O", "8d", 0.3082, 0, 0], ["O", "8f", 0, 0.0378, 0.3281], ["I", "8f", 0, 0.1335, 0.8417], ["I", "8f", 0, 0.1676, 0.1258]], "relaxed_in": "r²SCAN+U+rVV10 (U = 1.7 eV on Mn)", "starting_structure": "a calculated one from the Materials Project"}, "values": {"filled_shells": {"Mn 3d": {"electrons_per_atom": 5.2, "centre_eV": -3.4, "lower_mark_eV": -4.9, "upper_mark_eV": -1.2}, "Sb 5s": {"electrons_per_atom": 1.6, "centre_eV": -7.06, "lower_mark_eV": -9.8, "upper_mark_eV": -1.6}, "Sb 5p": {"electrons_per_atom": 1.6, "centre_eV": -4.18, "lower_mark_eV": -6.2, "upper_mark_eV": -1.4}, "O 2p": {"electrons_per_atom": 5.1, "centre_eV": -4.12, "lower_mark_eV": -7.2, "upper_mark_eV": -1.6}, "I 5p": {"electrons_per_atom": 5.5, "centre_eV": -1.95, "lower_mark_eV": -3.8, "upper_mark_eV": -0.7}}, "shares_within_0.3_eV_of_the_valence_band_top_percent": {"I 5p": 37, "Mn 3d": 35, "O 2p": 20, "Sb 5p": 3, "Sb 5s": 1, "the rest": 4}, "shares_within_0.3_eV_of_the_conduction_band_bottom_percent": {"Sb 5p": 69, "I 5p": 7, "O 2p": 5, "Mn 3d": 3, "the rest": 15}, "shares_of_the_highest_filled_state_percent": {"I 5p": 36, "Mn 3d": 35, "O 2p": 23, "Sb 5p": 2, "the rest": 4}, "shares_of_the_lowest_empty_state_percent": {"Sb 5p": 70, "I 5p": 5, "Mn 3d": 5, "O 2p": 5, "the rest": 14}}, "ground_state": {"method": "r²SCAN+U+rVV10", "program": "our DFT code", "energy_above_hull_meV_per_atom": 0, "magnetic_order": "antiferromagnetic"}, "run_times": {"this_property": ["Our DFT code, r²SCAN+U+rVV10 single point with density of states (26 atoms, 75 k-points, 400-point k-mesh for the density of states, spin-polarised): 11 min on 16 vCPUs (AMD EPYC)."]}}